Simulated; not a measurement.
{"property": "adsorption energy", "adsorbate": "SiH2Cl2", "adsorbate_name": "dichlorosilane", "adsorbate_formula": "H2Cl2Si", "surface": "bare TiC(100)", "series": ["Adsorption of the chlorosilanes on bare TiC(100), changing the number of Cl", "Adsorption of SiH2Cl2 on the bare (100) faces of cubic nitrides and carbides, changing the compound"], "definition": "The energy of the slab with one adsorbate, less those of the relaxed clean slab and the free adsorbate, so that a negative one means binding. It has no zero-point, thermal or spin–orbit term.", "method": "Plane-wave PAW DFT in our DFT code, with a dipole correction and Gaussian smearing of 0.2 eV, extrapolated to none. r²SCAN+rVV10 relaxed the slabs at a cutoff of 570 eV with a shifted 2×2 mesh, and their energies are single points with a Γ-centred 3×3 mesh. rev-vdW-DF2 and vdW-DF2 each relaxed the lowest structure and its references again, with no search of its own (so a looser form may be lower in it) and with the slab scaled to its own lattice, at 510 eV (570 for vdW-DF2). VASP 6.6.1 repeated the main single points at 600 eV, from two starts of the spins and with a free moment. Its slabs had real-space projectors, and each of their starts began with a rough run in RPBE. The free adsorbate is in a box, at Γ with 0.01 eV of smearing. Our DFT code's cutoffs are the middle of a smooth edge, and its single points have its search for lower electronic states. The slab's runs have no spin.", "slab": "The slab was cut from the bulk crystal, with 4 atomic layers. The lowest 2 are held at the bulk's places. Its cell has 52 Ti and 52 C, and one adsorbate on one side, which is 0.82 per nm².", "search": "The learned potential PET-MAD with D3 and another learned potential proposed poses from 208 starts and 48 further moves. DFT took a few steps in 12 trials, and went on to relax 3. The search was for the whole molecule, and didn't look for its reactions, whose products may lie much lower. Starts were put in contact, so a barrier may lie between the gas and a structure here.", "known_errors": "Against 5 measured energies of small molecules on RuO₂, IrO₂ and TiN, r²SCAN+rVV10 failed our check. It missed them by 0.47 eV on average (41% of their mean), mostly binding too strongly. The other methods' errors in the energies were 31% in rev-vdW-DF2, 17% in vdW-DF2 and 36% in RPBE. None of those adsorbates had Cl or Si. Against the RPA on its own structures, on Cu, Ru, Mo and TiN, r²SCAN+rVV10 bound molecules more strongly by 0.42 eV on average (44%, in 38 cases), and atoms and radicals by 0.45 eV (12%, in 17). rev-vdW-DF2 did so by 21% and 13%. In 70 random cases, two searches that were at least as thorough as this one differed by over 0.05 eV in five (by up to 1.2 eV, or about 50%), and in a sixth only one of them found a minimum with the molecule whole. So a lower structure is missed in a few per cent or more. In 25 cases, 1.3 to 2 times the area moved the energy by 0.02 eV on average (1%), and 0.19 at most. On ten metallic faces two more held layers moved CO's and O's energies by 0.06 eV on average (2%), and by 0.13 at most.", "adsorption_energy_eV": {"r²SCAN+rVV10": -1.47, "rev-vdW-DF2": -1.29, "vdW-DF2": -0.82, "r²SCAN+rVV10 in VASP": -1.46}, "agreement": "The 3 functionals agree on the sign. They span 0.65 eV, or 44% of r²SCAN+rVV10's value.", "lower_product_from_another_start": {"about": "So in r²SCAN+rVV10 the whole adsorbate is at best metastable. The barrier to this wasn't calculated and may be high, and other products may lie lower.", "binding": "It is split into ClH2Si (bonded to the surface's C and Ti) and Cl (bonded to the surface's Ti). Within the adsorbate 1 Si–Cl bond opened.", "energy_from_the_same_zero_eV": {"r²SCAN+rVV10": -1.51, "rev-vdW-DF2": -1.34, "vdW-DF2": -0.97}}, "log10_of_the_desorption_rate_per_s": {"about": "Only an estimate, which takes the binding energy for the barrier. Its prefactor of 1e16 per second is assumed, and could be off by two or three powers of ten. Each 0.1 eV of error in the energy is about another, and r²SCAN+rVV10 mostly binds too strongly, so the true rate is probably higher, and may lie outside the range. A reaction may come first.", "150 °C": {"r²SCAN+rVV10": -2, "range_over_the_functionals": [-2, 6]}, "300 °C": {"r²SCAN+rVV10": 3, "range_over_the_functionals": [3, 9]}}, "in_r²SCAN+rVV10": {"geometry": {"about": "A bond here is a distance within 0.4 Å of the sum of two covalent radii, or 0.3 Å with H.", "binding": "Its Si is bonded to 1 C of the surface; 2 of its Cl are each bonded to 1 Ti of the surface; 2 of its H are each bonded to 1 Ti of the surface.", "bonds_to_the_surface": {"adsorbate Si (which had bonds to 2 Cl and 2 H) to surface C (which had bonds to 5 Ti)": {"ang": [1.83], "bond_index_ICOBI": [0.81]}, "adsorbate Cl (which had bonds to 1 Si) to surface Ti (which had 5 C among its neighbours)": {"ang": [2.73, 2.73], "bond_index_ICOBI": [0.21, 0.21]}, "adsorbate H (which had bonds to 1 Si) to surface Ti (which had 5 C among its neighbours)": {"ang": [2.12, 2.12], "bond_index_ICOBI": [0.14, 0.14]}}, "height_of_its_lowest_Si_over_the_outermost_C_and_Ti_ang": 1.87, "its_most_changed_bonds_free_and_adsorbed_ang": {"Si–Cl": [[2.04, 2.166], [2.04, 2.166]], "Si–H": [[1.473, 1.568], [1.473, 1.567]]}, "largest_move_in_the_slab_but_for_H_ang": {"Ti": 0.08}, "shortest_distance_to_its_periodic_images_ang": 7.14}, "parts_of_the_energy_eV": {"straining_the_slab": 0.2, "straining_the_adsorbate": 2.54, "joining_the_two_in_those_shapes": -4.21}, "rVV10's_term_within_the_whole_eV": -0.44, "bader_charges_e": {"net_on_the_adsorbate's_atoms": -0.02, "at_its_closest_bonds_before_and_after": {"adsorbate Si (which had bonds to 2 Cl and 2 H)": [2.91, 2.88], "surface C (which had bonds to 5 Ti)": [-1.74, -2.19], "adsorbate Cl (which had bonds to 1 Si)": [-0.78, -0.76], "adsorbate H (which had bonds to 1 Si)": [-0.68, -0.68]}}, "dipole_of_the_free_adsorbate_debye": 1.12, "work_function_clean_and_covered_eV": [4.51, 4.98], "d_band_centre_of_the_clean_site_from_the_fermi_level_eV": {"Ti": 1.78}, "vibrations": {"about": "Harmonic and unscaled. The slab is fixed but for atoms bonded to the adsorbate (unless 6.5 or more times as heavy as their partner), so some modes are partly the slab's. The zero-point change is with all of it fixed. The adsorbed list has only modes with over 12% of their kinetic energy on the adsorbate, so it may lack the Si–C stretching against the surface, in which mostly the slab's lighter atom moves. Modes against the surface are rough, and those under 100 cm⁻¹ aren't listed.", "free_per_cm": [2277, 2264, 956, 874, 713, 596, 584, 522, 186], "adsorbed_per_cm": [1727, 1704, 1050, 976, 967, 942, 831, 470, 392, 328, 302, 185, 160, 109], "change_of_zero_point_energy_on_adsorption_eV": 0.03}, "other_relaxed_structures": [{"binding": "2 of its Cl are each bonded to 1 Ti of the surface; its Si is bonded to 1 C of the surface.", "closest_bonds": ["adsorbate Cl (which had bonds to 1 Si) to surface Ti (which had 5 C among its neighbours), 2.53 Å", "adsorbate Cl (which had bonds to 1 Si) to surface Ti (which had 5 C among its neighbours), 2.54 Å"], "energy_from_the_same_zero_eV": -1.45}], "structure": {"about": "In Å, from the slab's nearest atom, with z along the outward normal.", "cell_ang": [[11.016, 0.0, 0.0], [0.0, 11.016, 0.0], [0.0, 0.0, 28.0]], "adsorbate": ["Si 0.00 0.00 1.83", "H -0.30 1.53 1.99", "H 0.31 -1.53 1.99", "Cl -1.96 -0.39 2.67", "Cl 1.96 0.39 2.67"], "nearest_atoms_of_the_slab": ["C 0.00 0.00 0.00", "Ti 0.43 -2.15 -0.03", "Ti -0.43 2.15 -0.03", "Ti -2.19 -0.44 -0.05", "Ti 2.19 0.44 -0.05", "C 2.56 -1.71 -0.01", "C -1.71 -2.57 -0.01", "C -2.57 1.71 -0.01", "C 1.71 2.57 -0.01", "C 0.85 -4.24 0.02", "C -0.85 4.24 0.02", "C -4.25 -0.85 0.00", "C 4.25 0.85 0.00"]}}, "as_the_other_functionals_relaxed_it": {"rev-vdW-DF2": {"lattice_longer_by_percent": 0.0, "bond_from_its_Si_to_C_ang": 1.85}, "vdW-DF2": {"lattice_longer_by_percent": 2.0, "binding": "2 of its Cl are each bonded to 1 Ti of the surface; its Si is bonded to 1 C of the surface.", "bond_from_its_Cl_to_Ti_ang": 2.54}}, "orbital_levels_from_the_vacuum_eV": {"about": "An empty level within 1.2 eV of the vacuum is left out.", "r²SCAN+rVV10": {"free_adsorbate": {"highest_filled": -8.08}}}, "runs_below": "They are those on the slab with its adsorbate, and any that ran out of memory. The references' had like inputs, and are left out with their warnings. The first steps were stopped after six on purpose, which our DFT code can call a failure.", "run_times": ["relaxations with a learned potential, and not DFT (109 atoms): 22 s on one shared H100.", "search for poses with the learned potential PET-MAD-S 1.6.0 and D3 (109 atoms): 1,088 s on 16 vCPUs (AMD EPYC).", "r²SCAN+rVV10 first steps from several poses in our DFT code, 4 runs (109 atoms): 335 to 556 s each on 8 vCPUs (AMD EPYC).", "r²SCAN+rVV10 relaxation in our DFT code, 2 runs (109 atoms): 164 to 188 s each on 8 vCPUs (AMD EPYC, Intel Xeon).", "r²SCAN+rVV10 forces at displaced structures, for vibrations, in our DFT code (109 atoms): 2,737 s on 8 vCPUs (AMD EPYC).", "r²SCAN+rVV10 single point in our DFT code, 3 runs (109 atoms): 170 to 409 s each on 16 vCPUs (AMD EPYC).", "rev-vdW-DF2 relaxation in our DFT code, 2 runs (109 atoms): 188 to 204 s each on 8 vCPUs (Intel Xeon).", "rev-vdW-DF2 single point in our DFT code, 2 runs (109 atoms): 57 to 66 s each on 16 vCPUs (AMD EPYC).", "vdW-DF2 relaxation in our DFT code, 2 runs (109 atoms): 363 to 480 s each on 8 vCPUs (AMD EPYC, Intel Xeon).", "vdW-DF2 single point in our DFT code, 2 runs (109 atoms): 81 to 221 s each on 16 vCPUs (AMD EPYC, Intel Xeon).", "run in our DFT code that needed more memory: 390 s on 8 vCPUs (AMD EPYC)."]}